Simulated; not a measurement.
{"formula": "CaAg3Sn3", "space_group": "R-3", "property": "plasma frequency and Fermi velocity", "method": {"name": "r²SCAN", "program": "The DFT code and BoltzTraP2 26.3.1", "known_error": "In our tests on 28 metals, its plasma frequencies missed the measured ones by 13% in the median and were mostly too high, most of all in the magnets Fe and FeSn, at 1.7 and 2.6 times the measured."}, "notes": ["BoltzTraP2 interpolated the bands from 2146 irreducible k-points. The sums over the Fermi surface are at 300 K, without spin–orbit coupling. The plasma frequency is Drude's, unscreened. All electrons are taken to have one mean free path λ, which isn't calculated. Correlations that make electrons heavier are left out.", "The remaining notes are on the crystal's structure and ground state.", "r²SCAN puts grey tin, the reference for Sn, about 0.1 eV per atom too far below white tin, the metal (against the real difference in Mehl et al., arXiv:2010.07168). So a metal's formation energy can be about 0.1 eV too high for each Sn atom, as our fit to measured intermetallics also finds, with a wide scatter. That changes its energy above the hull only where elemental Sn is a competing phase."], "values": {"plasma_frequency_eV": 2.52, "rms_fermi_velocity_1e5_m_per_s": 5.45, "resistivity_times_mean_free_path_1e-16_ohm_m2": 45.7, "lowest_plasma_frequency_eV": 2.32, "highest_plasma_frequency_eV": 2.61, "resistivity_times_mean_free_path_along_best_axis_1e-16_ohm_m2": 42.9, "resistivity_times_mean_free_path_along_worst_axis_1e-16_ohm_m2": 52.7}, "structure": {"cell": {"a": 9.002, "c": 14.132}, "sites": [["Ca", "6c", 0, 0, 0.2341], ["Ag", "18f", 0.0566, 0.221, 0.4164], ["Sn", "18f", 0.0193, 0.7586, 0.0688]], "relaxed_in": "r²SCAN", "starting_structure": "a calculated one from the Alexandria database"}, "ground_state": {"method": "r²SCAN", "program": "dft", "energy_above_hull_meV_per_atom": 102, "magnetic_order": "none"}, "notes_on_the_results": {"notes": ["The plasma frequency is 2.61 eV in the ab plane and 2.32 along c, with a root mean square of 2.52. On their own k-mesh, these sums have 0.19 states per eV and atom at the Fermi level.", "The resistivity times λ is 42.9 × 10⁻¹⁶ Ω m² in the ab plane and 52.7 along c, with a harmonic mean of 45.7."]}, "run_times": {"this_property": ["r²SCAN single point with band energies, 10 runs (14 atoms, 162 k-points): from 14 s (bands at 37 k-points) to 1.8 min (bands at 1,073 k-points) on 16 vCPUs, summing to 9.1 min.", "BoltzTraP2, band interpolation and Boltzmann transport, 5 runs (14 atoms, 5 bands): from 3 s (37 irreducible k-points) to 19 s (2,146 irreducible k-points) on 4 vCPUs (Intel Xeon), summing to 34 s.", "Together these used 2.5 vCPU-hours."]}}